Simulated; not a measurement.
{"formula": "LiTlZrBr6", "space_group": "P-31c", "property": "Bader charges", "method": {"name": "r²SCAN+rVV10, with Bader's analysis of the density", "program": "our DFT code", "known_error": "In our tests on over 100 crystals, our DFT code's and VASP's mean charges of an element differed by 0.01 e in the median, and by about 0.3 e at most, in perchlorates, where our DFT code's match a calculation with all the electrons."}, "notes": ["A Bader charge is not an oxidation state: in a salt it's usually smaller, and in an alloy it also counts how the atoms share the space.", "Our own script averages the atoms' charges, and gives any maximum of the density on a bond between two like atoms of a non-metal or metalloid to those atoms.", "The values leave out spin–orbit coupling.", "The remaining notes are on the crystal's structure and ground state.", "The gap of a halide in r²SCAN+rVV10 is typically 25 to 35% too narrow, by our tests."], "values": {"mean_charges_e": {"Li": 0.91, "Tl": 0.73, "Zr": 2.28, "Br": -0.65}, "mean_basin_volumes_Å3": {"Li": 3.8, "Tl": 32.2, "Zr": 12.8, "Br": 39.2}}, "structure": {"cell": {"a": 6.957, "c": 13.778}, "sites": [["Li", "2c", "1/3", "2/3", 0.25], ["Tl", "2b", 0, 0, 0], ["Zr", "2d", "2/3", "1/3", 0.25], ["Br", "12i", 0.0083, 0.3797, 0.6385]], "relaxed_in": "r²SCAN+rVV10", "starting_structure": "a calculated one from the Alexandria database"}, "ground_state": {"method": "r²SCAN+rVV10", "program": "our DFT code", "energy_above_hull_meV_per_atom": 41, "magnetic_order": "none"}, "run_times": {"this_property": ["Our DFT code, r²SCAN+rVV10 single point with Bader charges (18 atoms, 75 k-points): 17 s on 16 vCPUs (Intel Xeon)."]}}